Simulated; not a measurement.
{"formula": "YAu4In", "space_group": "P4/mmm", "property": "relaxed structure and formation energy", "method": {"name": "r²SCAN", "program": "dft", "known_error": "On alloys and other crystals with few anions or none in our tests, it missed measured formation enthalpies by 0.05 eV per atom and volumes by 1.5% on average. Its competing phases and elements may have used any of our builds. Put on one zero, their energies agreed within 0.13 meV per atom in nine of ten, but about one magnetic run in fifty ended in another state."}, "notes": ["A learned potential took the relaxation's first steps, and DFT finished it. No distortion of lower symmetry was looked for, except any that an order of spins or orbitals brings, so the crystal may be unstable against one.", "The values with spin–orbit coupling rest on a further run, with no atom moved. All the others leave it out.", "The hull is built from a list of measured and predicted phases of these elements, in the same method. Most of those were relaxed by a learned potential and then loosely by DFT, which in a few left the potential's cell as it was.", "In our tests the cohesive energies of 22 transition metals missed by 0.4 eV per atom on average, and a compound carries its elements' errors in proportion.", "The states at the Fermi level are averaged over about 0.1 eV.", "A label such as Au1 counts that element's sites, in the structure's order.", "The formation energy is relative to hcp Y (ferromagnetic in r²SCAN, unlike the real metal; the moments lower that metal by about 40 meV per Y atom), fcc Au and tetragonal In."], "structure": {"cell": {"a": 3.691, "c": 8.911}, "sites": [["Y", "1a", 0, 0, 0], ["Au", "2g", 0, 0, 0.3373], ["Au", "2h", 0.5, 0.5, 0.1714], ["In", "1d", 0.5, 0.5, 0.5]], "relaxed_in": "r²SCAN", "before_relaxation": {"source": "a calculated one from the Alexandria database", "space_group": "P-1", "cell": {"a": 3.73, "b": 3.75, "c": 8.957, "alpha": 87.65, "beta": 89.13, "gamma": 89.97}, "sites": [["Y", "1a", 0, 0, 0], ["Au", "2i", 0.0065, 0.0176, 0.6642], ["Au", "2i", 0.4941, 0.4845, 0.1694], ["In", "1h", 0.5, 0.5, 0.5]]}}, "values": {"formation_energy_eV_per_atom": -0.509, "energy_above_hull_meV_per_atom": 90, "cohesive_energy_eV_per_atom": 3.88, "band_gap_eV": 0.0, "states_at_fermi_level_per_eV_per_atom": 0.37, "unenhanced_sommerfeld_coefficient_mJ_per_K2_per_mol_of_atoms": 0.87, "density_g_per_cm3": 13.57, "volume_Å3_per_atom": 20.23, "magnetic_order": "none", "formation_energy_with_spin_orbit_eV_per_atom": -0.51, "band_gap_with_spin_orbit_eV": 0.0, "states_at_fermi_level_with_spin_orbit_per_eV_per_atom": 0.36, "dimensions_of_bonding": 3, "is_polar": false, "nearest_neighbours_Å": {"Au–Au": 2.9, "Au–In": 2.93, "Y–Au": 3.01}, "neighbours": {"Y": "10 Au (2 at 3.01 and 8 at 3.02 Å) and 4 Y at 3.69 Å", "Au1": "5 Au (1 at 2.90 and 4 at 3.00 Å), 4 In at 2.99 Å and 1 Y at 3.01 Å", "Au2": "1 In at 2.93 Å, 5 Au (4 at 3.00 and 1 at 3.05 Å) and 4 Y at 3.02 Å", "In": "10 Au (2 at 2.93 and 8 at 2.99 Å)"}, "shortest_distances_of_other_pairs_Å": {"In–In": 3.69}, "lowest_mixture_of_other_formulas": [{"formula": "YAu3", "space_group": "Pmmn", "share_of_atoms": 0.667, "formation_energy_eV_per_atom": -0.759, "structure_is_from": "the Materials Project"}, {"formula": "AuIn", "space_group": "Cmcm", "share_of_atoms": 0.333, "formation_energy_eV_per_atom": -0.28, "structure_is_from": "our own calculations"}], "energy_above_that_mixture_meV_per_atom": 90}, "notes_on_the_results": {"notes": ["The crystal's relaxation began in space group P-1 with 6 atoms in the primitive cell, and ended within 0.03 Å of the higher symmetry of space group P4/mmm.", "Another structure of this formula, one built by analogy with a form of YCu₄In, in space group F-43m, lies 39 meV per atom above the crystal.", "No lower state came from starting with parallel spins."]}, "run_times": {"relaxation_and_ground_state": ["The learned potential PET-MAD, first guess at the structure, which DFT may not use (6 atoms): 11 s on 4 vCPUs (AMD EPYC).", "r²SCAN single point, 2 runs (6 atoms): 21 s (252 k-points, light settings) and 22 s (72 k-points, spin-polarised) on 4 vCPUs (Intel Xeon).", "r²SCAN single point, 2 runs (6 atoms, 252 k-points, spin-polarised, light settings): 13 s each on 16 vCPUs (Intel Xeon).", "r²SCAN relaxation, 2 runs (6 atoms): 26 s (720 k-points, 6 steps) and 28 s (294 k-points, 12 steps) on 16 vCPUs (Intel Xeon).", "r²SCAN single point with band energies (6 atoms, 384 k-points, bands at 844 k-points): 20 s on 16 vCPUs (Intel Xeon).", "r²SCAN single point with density of states (6 atoms, 144 k-points, 1,152-point k-mesh for the density of states): 10 s on 16 vCPUs (Intel Xeon).", "r²SCAN+SOC single point with density of states (6 atoms, 144 k-points, 1,152-point k-mesh for the density of states): 50 s on 16 vCPUs (Intel Xeon).", "Together these used 46 vCPU-minutes."]}}